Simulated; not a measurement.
{"material": "amorphous Sb₁₉Si₁₂Se₄₁Te₂₈", "nominal_atomic_percent": {"Sb": 19.0, "Se": 41.0, "Si": 12.0, "Te": 28.0}, "how_its_cells_were_made": "A learned potential (a NEP) cooled 6 melts of about 100 atoms (starting temperature 1200 K) at 0.7 K/ps, under 0.3 GPa, and another, PET-MAD, annealed them. VASP, in r²SCAN+rVV10 without spin, then relaxed each glass's atoms and volume at 0 K. The melts were cooled under a load, which was chosen to bring six trial glasses near their measured densities. So fast a quench leaves more disorder than a real glass has, and the composition may really crystallise or unmix.", "cell": "Number 5 of 6. One cell's values scatter about the glass's.", "atoms_in_the_cell": {"Sb": 18, "Se": 40, "Si": 12, "Te": 27}, "structure": {"method": "A learned potential's quench, last relaxed in r²SCAN+rVV10 by our DFT code.", "cubic_cell_side_angstrom": 14.614, "positions_angstrom": {"Sb": [[9.44, 13.24, 12.59], [13.04, 10.47, 2.96], [9.73, 9.13, 12.34], [3.77, 10.88, 2.71], [3.55, 8.79, 13.51], [12.35, 6.43, 11.56], [1.09, 3.32, 0.63], [13.57, 11.68, 11.22], [9.14, 3.54, 4.88], [0.68, 13.94, 14.24], [4.91, 6.24, 8.94], [11.15, 13.93, 2.22], [1.01, 13.63, 3.48], [5.18, 7.47, 3.87], [7.56, 3.16, 8.52], [5.65, 11.64, 9.6], [0.82, 7.0, 7.6], [9.71, 14.49, 5.84]], "Se": [[9.37, 6.18, 12.9], [12.93, 4.82, 3.81], [0.0, 7.08, 1.7], [14.5, 4.61, 7.12], [9.81, 0.54, 0.39], [6.32, 9.81, 4.44], [0.08, 1.71, 5.36], [3.44, 4.53, 10.26], [3.4, 8.24, 2.15], [5.0, 9.61, 8.05], [13.2, 12.95, 8.97], [7.51, 7.17, 2.7], [0.15, 8.0, 5.21], [14.59, 9.59, 9.67], [2.64, 5.24, 14.27], [6.78, 13.38, 12.53], [5.24, 2.58, 13.13], [3.92, 11.39, 13.66], [2.02, 4.88, 3.91], [6.58, 9.87, 11.34], [3.21, 2.66, 6.63], [5.38, 4.05, 2.01], [12.33, 11.8, 0.81], [7.09, 4.79, 10.69], [1.28, 11.51, 1.94], [10.89, 1.59, 4.25], [3.34, 8.63, 10.86], [2.8, 2.13, 2.18], [8.82, 4.03, 1.13], [6.94, 10.33, 0.35], [0.96, 9.25, 13.42], [2.89, 10.74, 5.19], [10.79, 7.17, 1.72], [12.32, 4.45, 0.07], [6.13, 6.17, 13.92], [3.25, 6.64, 6.89], [14.22, 0.45, 1.75], [0.6, 1.56, 9.14], [5.59, 1.68, 9.55], [1.94, 13.57, 7.23]], "Si": [[10.26, 5.53, 0.19], [12.66, 5.9, 1.79], [4.97, 10.7, 6.07], [7.04, 5.45, 1.3], [5.3, 3.42, 10.99], [1.53, 1.18, 7.1], [6.14, 11.27, 13.09], [1.12, 8.42, 11.28], [0.66, 13.88, 9.15], [4.73, 4.43, 14.43], [0.16, 6.23, 3.83], [1.36, 3.62, 5.71]], "Te": [[8.62, 12.83, 3.16], [9.46, 10.86, 0.09], [1.49, 1.72, 12.98], [3.61, 0.12, 0.82], [8.02, 12.18, 8.16], [5.81, 13.04, 6.54], [7.38, 1.48, 5.87], [12.63, 2.07, 11.72], [10.72, 6.52, 5.47], [11.13, 1.23, 8.11], [8.95, 8.27, 6.86], [11.02, 10.29, 6.69], [0.49, 6.0, 11.21], [9.98, 2.73, 11.68], [10.31, 11.33, 10.5], [12.11, 8.04, 9.22], [12.41, 8.74, 13.18], [7.41, 0.31, 1.74], [9.18, 0.6, 10.0], [10.32, 10.13, 4.0], [1.71, 12.77, 11.12], [4.87, 13.99, 3.2], [12.61, 14.19, 12.97], [13.31, 12.58, 4.83], [6.31, 4.98, 6.72], [10.63, 4.23, 7.18], [9.31, 7.26, 9.37]]}}, "density": {"method": "The volume that VASP's r²SCAN+rVV10 gave after the learned potential's quench.", "known_error": "It was about 4% under the measured density in 32 chalcogenide glasses and films.", "g_per_cm3": 4.86}, "thermal_conductivity": {"method": "Calculated by the harmonic theory of Allen and Feldman, in r²SCAN+rVV10 without spin, by our plane-wave PAW DFT code. That relaxed the cell's atoms again at its volume, to 0.003 eV/Å, and found its force constants by perturbation theory, at 300 eV and Γ. They were interpolated to 4×4×4 wavevectors, with the long-ranged forces of the Born charges. A mode's diffusivity sums its couplings to the others by the heat flux, and we gave that sum's delta function a Gaussian's standard deviation of 0.36 meV, which is four spacings of the lower half of the modes. The modes have Bose–Einstein statistics, and the structure is frozen at every temperature. Anharmonicity, the long free paths of sound waves, any electrons' heat and a film's interfaces are left out.", "known_error": "It usually reads low, and it failed its check on changes. For about 35 chalcogenide glasses and films at room temperature, it gave a median of about 0.75 of the measured value, and 0.6 to 1.15 for eight in ten. Most bulk selenides read about 0.7, as did Ge₂Sb₂Te₅, the best-measured film, while one laboratory's films and two Te-rich glasses mostly read high. It followed the changes among bulk Ge–Ga–Se glasses, but among like tellurides it did worse than assuming none. Other temperatures are unchecked, and many such glasses soften or crystallise below 600 K.", "cautions": ["Some of these results are doubtful; see the notes after them."], "at_300_k_w_per_m_k": 0.148, "along_x_y_and_z_at_300_k_w_per_m_k": [0.171, 0.12, 0.153], "by_temperature_w_per_m_k": {"100 K": 0.136, "150 K": 0.142, "200 K": 0.145, "250 K": 0.147, "300 K": 0.148, "400 K": 0.149, "500 K": 0.149, "600 K": 0.15}, "notes_on_the_results": {"cautions": ["In this cell, some interpolated modes away from Γ are imaginary, and are left out."]}}, "dielectric_response": {"method": "Perturbation theory in r²SCAN+rVV10 by our DFT code, on one shifted k-point, with the ions' part from the harmonic modes at Γ. One soft mode can dominate that part in a cell.", "known_error": "These weren't checked against measurements, and defect levels in a quenched cell's gap can inflate them. In 99 chalcogenide cells the electronic constant was a median 6% above that of a method in VASP, and the static one 9%. In this cell, the program warned that the k-points may be too few for this response.", "electronic_dielectric_constant": 10.8, "static_dielectric_constant": 24.9, "mean_born_charges_e": {"Sb": 3.28, "Se": -1.74, "Si": 2.43, "Te": -0.69}}, "run_times": ["r²SCAN+rVV10 relaxation, perturbation theory with a field and Allen–Feldman sums in our DFT code (97 atoms): 1,105 s on 16 vCPUs (AMD EPYC)."]}